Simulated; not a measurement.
{"material": "amorphous SiO₂/largely crystalline HfO₂ with an oxide layer of 75% Ag and 25% B", "family": "dipole layers between amorphous silica and largely crystalline hafnia", "design": {"dopant": "B", "codopant": "Ag", "share": 75}, "added_cations_1e14_per_cm2": {"Ag": 5.44, "B": 1.81}, "method": "Learned potentials made this structure. NEP89 quenched the two films, and PET-MAD relaxed them, and then, with every mass set to 25 u, melted the middle of the stack at 5000 K, held it at 3200 K for 4.5 ps, cooled it to 1400 K in 9 ps and then to 100 K, and relaxed it. r²SCAN at 500 eV (PAW, Γ point, dipole correction) then relaxed it for up to 12 steps, towards 0.12 eV/Å. Atoms tagged 0 stayed where the potentials put them, and those tagged 2 moved as one body. The undoped stacks' and crystalline oxides' values were calculated beforehand in the DFT code, with the same PAW files. A threshold shift is the vacuum step of a blank, which is the same stack with a layer of HfO₂, less this stack's.", "check_against_measurements": "This method missed its check: for six elements, differences between mean shifts were 0.32 V off, where 0.25 was allowed and predicting no change gives 0.44. That supports a large change's direction, and not its size. The other quantities are unchecked. No measured shift was compared for Ag. No measured shift was compared for B.", "limits": "There is no silicon channel, gate metal or fixed charge, and the layer was put at the interface by hand. The potentials have no explicit long-range electrostatics. PET-MAD's energies favour large dipoles more than r²SCAN's do, so it probably exaggerates differences between layers. The slab's free faces can set its gap. The melt's height is fixed by an assumed volume for each oxide, which the added thickness mostly repeats.", "note": "This is one small glass. Its step scatters from glass to glass by 0.6 to 1.2 V, depending on the layer, so only the mean of many is a prediction. A state's shares are as the DFT code divides it among the atoms, and another division would give other shares.", "zero_of_the_shifts": "The blank only adds HfO₂ to HfO₂, which should shift nothing, yet its vacuum step lies 0.26 ± 0.05 V from that of the stack with no layer, for an unknown cause. So the zero of these shifts is unsure by about that much, and those from the blank were mostly more negative than the measured ones.", "threshold_shift_of_all_cells_V": {"mean": -0.777, "standard_error": 0.094, "cells": 124, "mean_from_the_stack_with_no_layer": -0.51}, "r2SCAN": {"vacuum_step_hafnia_less_silica_eV": 0.079, "slab_gap_eV": 2.279, "highest_filled_state_shares": {"O": 0.57, "Si": 0.0, "Hf": 0.04, "Ag": 0.39, "B": 0.0}, "lowest_empty_state_shares": {"O": 0.46, "Si": 0.08, "Hf": 0.01, "Ag": 0.44, "B": 0.01}, "threshold_shift_V": -1.356, "largest_force_left_eV_per_angstrom": 0.114, "dopants": {"Ag": {"effective_coordination_number": 3.16, "oxygen_bond_angstrom": 2.288, "share_of_its_oxygens_on_Si": 0.32, "share_of_its_oxygens_on_Hf": 0.79}, "B": {"effective_coordination_number": 2.98, "oxygen_bond_angstrom": 1.374, "share_of_its_oxygens_on_Si": 0.17, "share_of_its_oxygens_on_Hf": 0.83}}, "Si_O_Si_bridges": 44, "oxygens_on_one_Si": 8, "O_O_bonds": 0}, "structure_from_the_learned_potentials": {"cell_angstrom": [10.5, 10.5, 28.0], "elements": "O O O O O O Si O Si Si Si O O O O O Si Si Si O O O O O O Si Si Si O O O Si O O O O Si O O O O Si O O O O Si Si O O Si Si O O Si O O O O O Si Si Si Si O O O Si O O O Si O O Hf O O Hf Hf Hf O O O Hf O O O O Hf O O O Hf O O Hf O O O O Hf O Hf O O Hf O O O O O O Hf Hf Hf O Hf Hf O O O Hf Hf O Hf O O O Hf O Hf O O O O O O O O Hf Hf O O Hf Ag B O Ag Ag Ag O O O O Ag Ag O B", "tags": "01000110010010111010110110011101111010000110111101110000110000011010101022221112112112212212212122211122122221112211111112221112121121212122221111111111111111", "positions_angstrom": [[2.609, 7.785, 8.055], [9.701, 10.287, 13.626], [5.663, 5.964, 8.272], [4.306, 8.141, 6.107], [8.296, 1.01, 5.943], [7.921, 7.954, 11.677], [9.183, 2.37, 10.842], [8.242, 5.737, 7.267], [5.286, 4.387, 8.206], [4.978, 2.701, 13.616], [10.488, 8.053, 6.221], [6.395, 3.799, 7.196], [2.358, 2.613, 11.626], [2.153, 3.563, 5.487], [5.588, 3.844, 9.741], [1.0, 9.62, 9.428], [1.192, 3.353, 12.547], [8.825, 5.439, 5.78], [1.26, 8.089, 8.92], [3.838, 4.085, 7.544], [4.483, 1.198, 10.0], [1.334, 5.016, 12.289], [0.274, 1.742, 5.776], [7.614, 2.61, 11.088], [4.332, 9.406, 14.29], [6.728, 1.001, 6.274], [0.624, 3.317, 6.021], [5.078, 8.002, 13.825], [7.911, 6.993, 9.417], [9.498, 3.224, 9.5], [6.477, 1.127, 7.901], [5.582, 0.311, 9.11], [10.197, 2.926, 11.972], [6.477, 9.964, 10.249], [5.802, 1.76, 14.658], [6.797, 8.0, 7.291], [0.56, 3.337, 9.086], [1.538, 8.068, 5.703], [9.853, 0.628, 7.971], [2.889, 5.972, 6.031], [6.051, 10.086, 5.85], [0.785, 5.723, 10.92], [1.214, 1.842, 9.31], [4.785, 4.361, 5.127], [2.631, 10.466, 11.383], [1.195, 4.62, 9.815], [3.431, 1.349, 11.342], [0.214, 0.537, 9.317], [9.567, 6.902, 5.483], [5.728, 3.599, 12.471], [6.801, 9.148, 11.631], [8.199, 6.542, 10.92], [9.976, 4.324, 5.451], [4.895, 9.647, 8.171], [7.15, 6.618, 8.084], [6.222, 2.207, 5.29], [9.725, 6.068, 11.129], [1.402, 7.158, 10.308], [7.487, 4.775, 5.018], [0.604, 3.731, 7.575], [3.409, 4.463, 6.01], [5.507, 8.925, 6.853], [6.265, 3.812, 5.576], [6.52, 3.84, 11.105], [6.415, 8.219, 14.717], [0.049, 7.833, 7.872], [1.096, 2.99, 14.107], [2.859, 7.511, 6.471], [7.245, 5.291, 11.276], [9.984, 9.557, 5.872], [9.633, 0.802, 10.539], [9.77, 0.587, 6.364], [8.978, 3.702, 20.968], [1.985, 8.953, 20.975], [7.229, 10.367, 21.454], [3.729, 1.307, 22.982], [0.289, 0.225, 19.29], [3.589, 5.394, 15.478], [0.551, 2.899, 16.12], [5.48, 2.454, 22.556], [4.213, 7.678, 18.9], [7.112, 5.102, 19.318], [3.734, 8.998, 22.934], [8.915, 4.43, 18.527], [7.374, 10.223, 12.729], [1.982, 6.231, 21.166], [7.231, 6.558, 22.978], [0.186, 4.783, 19.381], [7.23, 5.116, 21.452], [1.981, 3.703, 20.971], [3.585, 10.235, 19.31], [5.483, 3.7, 20.97], [3.73, 10.366, 21.457], [8.004, 2.606, 18.606], [8.98, 8.951, 20.972], [5.428, 9.332, 18.831], [0.232, 6.557, 22.98], [5.479, 0.979, 21.168], [7.231, 1.308, 22.978], [4.31, 1.493, 12.702], [2.051, 0.824, 18.265], [3.279, 2.342, 18.47], [8.979, 2.454, 22.553], [3.732, 3.749, 22.928], [2.059, 6.106, 18.223], [1.983, 7.702, 22.558], [1.981, 0.981, 21.167], [0.23, 1.309, 22.98], [3.732, 6.556, 22.978], [8.801, 6.43, 17.752], [7.37, 10.266, 19.305], [1.372, 0.832, 16.228], [0.23, 10.368, 21.456], [3.731, 5.116, 21.452], [8.798, 8.121, 18.872], [2.118, 8.931, 17.341], [5.921, 10.34, 15.202], [2.103, 7.831, 19.048], [5.497, 10.221, 17.055], [0.79, 2.519, 18.176], [3.912, 4.909, 19.399], [5.481, 7.703, 22.554], [1.981, 2.454, 22.556], [0.23, 8.999, 22.931], [5.414, 6.045, 18.656], [2.152, 4.146, 16.511], [9.12, 9.491, 17.434], [8.98, 0.978, 21.166], [2.099, 4.118, 18.686], [5.479, 8.951, 20.969], [10.019, 10.201, 15.761], [6.71, 7.739, 18.682], [5.481, 6.228, 21.163], [9.606, 4.138, 16.626], [7.228, 9.0, 22.928], [7.97, 10.292, 15.021], [7.231, 3.751, 22.93], [0.15, 7.771, 19.301], [0.228, 3.75, 22.927], [0.23, 5.118, 21.453], [8.981, 7.703, 22.557], [8.981, 6.23, 21.166], [2.452, 7.081, 15.765], [8.978, 0.924, 18.546], [2.685, 0.374, 14.536], [8.35, 10.254, 13.698], [0.714, 8.638, 15.455], [7.536, 7.036, 16.114], [0.872, 10.309, 12.428], [5.528, 2.543, 18.898], [9.468, 1.43, 16.617], [4.347, 6.603, 13.935], [4.042, 3.737, 14.404], [5.451, 8.382, 12.201], [0.311, 6.194, 16.664], [3.264, 8.33, 11.379], [5.048, 5.576, 16.766], [1.806, 8.204, 16.166]]}, "structure_after_r2SCAN": {"cell_angstrom": [10.5, 10.5, 28.0], "elements": "O O O O O O Si O Si Si Si O O O O O Si Si Si O O O O O O Si Si Si O O O Si O O O O Si O O O O Si O O O O Si Si O O Si Si O O Si O O O O O Si Si Si Si O O O Si O O O Si O O Hf O O Hf Hf Hf O O O Hf O O O O Hf O O O Hf O O Hf O O O O Hf O Hf O O Hf O O O O O O Hf Hf Hf O Hf Hf O O O Hf Hf O Hf O O O Hf O Hf O O O O O O O O Hf Hf O O Hf Ag B O Ag Ag Ag O O O O Ag Ag O B", "tags": "01000110010010111010110110011101111010000110111101110000110000011010101022221112112112212212212122211122122221112211111112221112121121212122221111111111111111", "positions_angstrom": [[2.609, 7.785, 8.055], [9.812, 10.502, 13.474], [5.663, 5.964, 8.272], [4.306, 8.141, 6.107], [8.296, 1.01, 5.943], [8.038, 8.03, 11.628], [9.211, 2.405, 10.836], [8.242, 5.737, 7.267], [5.286, 4.387, 8.206], [5.043, 2.848, 13.578], [10.488, 8.053, 6.221], [6.395, 3.799, 7.196], [2.432, 2.658, 11.51], [2.153, 3.563, 5.487], [5.623, 3.857, 9.723], [1.012, 9.642, 9.416], [1.288, 3.388, 12.461], [8.825, 5.439, 5.78], [1.263, 8.111, 8.915], [3.838, 4.085, 7.544], [4.564, 1.234, 9.971], [1.413, 5.053, 12.235], [0.274, 1.742, 5.776], [7.655, 2.676, 11.112], [4.454, 9.536, 14.16], [6.728, 1.001, 6.274], [0.624, 3.317, 6.021], [5.195, 8.136, 13.698], [7.937, 7.035, 9.387], [9.498, 3.244, 9.475], [6.477, 1.127, 7.901], [5.616, 0.312, 9.094], [10.284, 2.974, 11.9], [6.6, 10.01, 10.158], [5.948, 1.931, 14.553], [6.797, 8.0, 7.291], [0.564, 3.349, 9.086], [1.538, 8.068, 5.703], [9.853, 0.628, 7.971], [2.889, 5.972, 6.031], [6.051, 10.086, 5.85], [0.821, 5.751, 10.892], [1.214, 1.853, 9.293], [4.785, 4.361, 5.127], [2.788, 10.481, 11.337], [1.201, 4.652, 9.774], [3.52, 1.397, 11.308], [0.211, 0.555, 9.321], [9.567, 6.902, 5.483], [5.748, 3.745, 12.419], [6.925, 9.231, 11.556], [8.254, 6.599, 10.89], [9.976, 4.324, 5.451], [4.895, 9.647, 8.171], [7.15, 6.618, 8.084], [6.222, 2.207, 5.29], [9.763, 6.087, 11.104], [1.418, 7.188, 10.289], [7.487, 4.775, 5.018], [0.604, 3.731, 7.575], [3.409, 4.463, 6.01], [5.507, 8.925, 6.853], [6.265, 3.812, 5.576], [6.566, 3.909, 11.076], [6.553, 8.352, 14.549], [0.049, 7.833, 7.872], [1.236, 3.011, 14.004], [2.859, 7.511, 6.471], [7.288, 5.359, 11.218], [9.984, 9.557, 5.872], [9.629, 0.832, 10.526], [9.77, 0.587, 6.364], [9.219, 4.05, 20.765], [2.226, 9.301, 20.772], [7.47, 10.714, 21.25], [3.97, 1.655, 22.779], [0.515, 0.506, 19.11], [3.736, 5.615, 15.369], [0.7, 3.15, 16.014], [5.721, 2.802, 22.353], [4.443, 7.979, 18.754], [7.349, 5.43, 19.117], [3.975, 9.346, 22.73], [9.144, 4.73, 18.365], [7.483, 10.332, 12.63], [2.223, 6.579, 20.962], [7.472, 6.905, 22.775], [0.425, 5.122, 19.182], [7.471, 5.464, 21.249], [2.222, 4.051, 20.768], [3.826, 10.56, 19.106], [5.724, 4.048, 20.766], [3.971, 10.714, 21.254], [8.234, 2.909, 18.432], [9.221, 9.299, 20.769], [5.663, 9.62, 18.656], [0.473, 6.905, 22.777], [5.72, 1.327, 20.965], [7.472, 1.656, 22.775], [4.373, 1.621, 12.67], [2.275, 1.132, 18.131], [3.475, 2.678, 18.266], [9.22, 2.802, 22.35], [3.973, 4.097, 22.724], [2.314, 6.416, 17.98], [2.224, 8.05, 22.355], [2.222, 1.329, 20.964], [0.471, 1.657, 22.777], [3.973, 6.903, 22.775], [9.053, 6.73, 17.573], [7.587, 10.6, 19.098], [1.555, 1.096, 16.144], [0.472, 10.716, 21.253], [3.972, 5.464, 21.249], [9.054, 8.395, 18.711], [2.337, 9.169, 17.13], [6.06, 10.494, 15.024], [2.329, 8.118, 18.853], [5.646, 10.449, 16.857], [0.953, 2.814, 18.053], [4.138, 5.23, 19.201], [5.722, 8.051, 22.351], [2.222, 2.802, 22.353], [0.471, 9.347, 22.728], [5.64, 6.357, 18.464], [2.289, 4.426, 16.345], [9.394, 9.758, 17.281], [9.221, 1.326, 20.962], [2.31, 4.448, 18.514], [5.72, 9.299, 20.766], [10.204, 10.474, 15.609], [6.946, 8.042, 18.478], [5.722, 6.576, 20.96], [9.786, 4.432, 16.453], [7.469, 9.348, 22.725], [8.108, 10.432, 14.914], [7.472, 4.098, 22.727], [0.391, 8.023, 19.162], [0.469, 4.098, 22.724], [0.471, 5.466, 21.25], [9.222, 8.051, 22.354], [9.222, 6.578, 20.963], [2.616, 7.339, 15.526], [9.203, 1.232, 18.38], [2.838, 0.554, 14.451], [8.475, 10.396, 13.591], [0.994, 9.008, 15.172], [7.752, 7.238, 15.931], [1.036, 10.304, 12.375], [5.748, 2.9, 18.653], [9.632, 1.71, 16.418], [4.456, 6.736, 13.743], [4.116, 3.885, 14.361], [5.558, 8.499, 12.076], [0.489, 6.513, 16.352], [3.321, 8.304, 11.388], [5.238, 5.87, 16.581], [2.022, 8.49, 15.939]]}, "run_times": ["melt and quench of 2 cells with the learned potential PET-MAD, 64 runs (158 atoms): 3,214 to 6,331 s each on 4 vCPUs (AMD EPYC, Intel Xeon).", "r²SCAN relaxation, 126 runs (158 atoms): 135 to 856 s each on 16 vCPUs (AMD EPYC, Intel Xeon).", "HSE06 single point, 4 runs (158 atoms): 378 to 540 s each on 16 vCPUs (AMD EPYC)."]}